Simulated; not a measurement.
{"step": "TiI4* → TiI3* + I*", "covered_by": "H*, 24 in the cell, or 17.1 a nm²", "face": "Al₃Ti(110)", "about": "Part of a network of reactions for the thermal atomic layer deposition of Al3Ti on itself. The slab was cut from the crystal at rev-vdW-DF2's lattice (a = 3.833, c = 8.610 Å), and is 8.1 Å thick, with its lowest 57% of atoms held and Al outermost. In rev-vdW-DF2 it had the lowest surface energy of 23 endings of 9 low-index faces that aren't polar, each in its smallest cell, at chemical potentials midway between those of the film's equilibria with its two neighbouring solids. In rev-vdW-DF2's tests of this slab with Cl, CO and an adatom, a finer k-mesh than the energies' moved an energy of adsorption by up to 0.03 eV (1.9%), a wider cell (where the site was the same) by 0.007 eV (0.5%), and more held layers by 0.07 eV (4.5%), where the percentages are of those energies' mean size.", "method": "Plane-wave PAW DFT in our DFT code. rev-vdW-DF2 made the structures and vibrations, from starts that learned potentials proposed, and r²SCAN+rVV10, optB88-vdW and RPBE are single points on those structures. optB88-vdW is close kin to rev-vdW-DF2, so their agreement shows little. RPBE has no dispersion, so it binds large fragments too weakly, to the slab and to each other. A star marks what is adsorbed. Energies are electronic, with no zero-point energy unless they say so. PET-MAD ran with D3 dispersion. The slab is Al66Ti18, with its lowest 48 atoms held, in a cell of 1.40 nm² by 25 Å, with a dipole correction. Its k-mesh is 2×2 shifted for structures and 3×3 shifted for energies, which are extrapolated from a Gaussian smearing of 0.2 eV. Each energy had a search for lower electronic states. rev-vdW-DF2's also tested for a magnet, and the other methods have spin only where it found one. In a bond or a structure the slab's atoms are marked (s) and the layer's (l), and z is from the slab's highest atom under the layer alone. Atoms count as bonded within 1.22 times the sum of their covalent radii plus 0.1 Å, and hollows of different stacking aren't told apart. Wavenumbers are with the slab held still, so by the reduced mass the stretch of a bond to one of its atoms is too low, by up to about half where that atom is much the lighter. The layer is held still too, so the stretch of a heavy atom's bond to one of its light atoms can be several times too low. The layer's copies are spectators, and whatever the equation names is added to them. Every structure has that same count, which stay whole on the slab but are arranged anew, and its energy is taken against the layer alone, as its own search arranged it, which needn't be the lowest way. What is added can squeeze the spectators into the rest of a small cell, which can cost more than on a wide face at this coverage. Only a metal atom that is added, bare or in a complex, may bond to spectators, and not if one of its ligands is their like. Any other bond to one counts as another species, and so as another step. Whether such a layer would form, or last at a process's temperature, isn't tested here. Each reactant and product is at its lowest found, in a cell of its own with the whole layer. But TiI4* was sought by landing the free molecule, so a lower form may lie behind a barrier. A path may pass through such a form, and the values still count from the given one.", "the_layer_alone_in_rev-vdW-DF2": {"copies_by_their_bonds": {"H to 2 Al": 11, "H to 1 Al and 1 Ti": 8, "H to 2 Al and 1 Ti": 5}}, "search": "The learned potential PET-MAD began 18 scans and 40 guesses with the bonds half made, tried tops in 80 further arrangements of the spectators, and refined the lowest. DFT tried 3 of its lowest paths, and a lower one may exist. Moves between sites, of the spectators too, are taken to be faster than the step.", "known_errors": ["Against 15 barriers of small molecules on Ru, Rh, Ir and NiAl, derived from measurements (three are those of functionals that match molecular beams, one of them RPBE), the mean absolute error was 0.41 eV (46% of the mean size) in rev-vdW-DF2, 0.50 (55%) in r²SCAN+rVV10, 0.35 (39%) in optB88-vdW and 0.16 (18%) in RPBE. On average rev-vdW-DF2 put the 7 from the gas 0.56 eV (77%) too low, the 5 splittings on the surface 0.29 eV (31%) too low and the 3 recombinations 0.28 eV (22%) too high. In rev-vdW-DF2, 29 differences between them of over 0.2 eV (0.87 on average) were 58% off, and 86% had the right sign. So rev-vdW-DF2 missed our pass mark (0.2 eV and 25%, with differences under 50% off and 85% right in sign). RPBE met it. Trends between faces are barely tested. No measured case had a halogen, a precursor or a large ligand, or was on Mo or a silicide.", "In all 26 whole reactions that were checked against tabulated enthalpies (of metal halides, carbonyls and RuO₄), all four methods put the way from the gaseous precursor to the film too far uphill, by a mean 1.6 to 1.9 eV a molecule (47% to 57% of the mean size). Their spread doesn't show this error, and how it's shared among the steps is unknown.", "That check is of clean faces. Among spectators only two values were checked, water's binding among O on Ru and CO's barrier to burning among O on Rh (with 0.44 of a layer, against the measured 0.5), and the mean absolute error was 0.18 eV (20% of the mean size) in rev-vdW-DF2, 0.33 (37%) in r²SCAN+rVV10, 0.18 (21%) in optB88-vdW and 0.27 (30%) in RPBE. These are too few for a pass.", "A lower arrangement may exist. A fragment that is no step's reactant has seldom had such a start.", "Of 161 random states and tops on covered faces, a search twice as long from another seed found one lower by over 0.1 eV for 29 (18%), by 1.12 eV at most, and only a higher one for 25. It found one for 1 of the 2 that had none.", "In 14 random cases with no spin in the narrower cells, VASP's r²SCAN+rVV10 gave the saddles' heights over their two ends within 0.008 eV of this program's on average (1.0% of their mean size), and 0.04 eV at worst."], "outcome": "The top is a saddle that was converged on DFT's forces, with a negative curvature along its mode. DFT relaxations from its two sides gave the structures before and after it. Those could stop at 0.05 eV/Å, so either may be a shelf and no true minimum.", "top_above_the_reactants_eV": {"covered": {"rev-vdW-DF2": 0.16, "r²SCAN+rVV10": 0.0, "optB88-vdW": 0.13, "RPBE": -0.31, "range": "0.47 eV, 313% of their mean size (0.16 eV without RPBE)"}, "clean": {"rev-vdW-DF2": 0.09, "r²SCAN+rVV10": 0.04, "optB88-vdW": 0.08, "RPBE": 0.05}}, "top_above_the_free_molecule_eV": {"covered": {"rev-vdW-DF2": -1.32, "r²SCAN+rVV10": -1.41, "optB88-vdW": -1.48, "RPBE": 0.05, "range": "1.53 eV, 144% of their mean size (0.16 eV without RPBE)", "signs": "differ, but only by RPBE's"}, "clean": {"rev-vdW-DF2": -2.35, "r²SCAN+rVV10": -2.63, "optB88-vdW": -2.33, "RPBE": -1.0}}, "rise_of_the_top_from_the_clean_face_eV": {"rev-vdW-DF2": 1.03, "r²SCAN+rVV10": 1.22, "optB88-vdW": 0.85, "RPBE": 1.05, "range": "0.37 eV, 36% of their mean size (0.37 eV without RPBE)", "signs": "agree"}, "entrance": "PET-MAD pressed the molecule through the layer onto the slab and lifted it off in several ways, and DFT relaxed only the highest point of the lowest one or two, with the height of its centre held and springs that keep its bonds from stretching far, which can raise it. A point whose layer then moved by over 0.8 Å is passed over, so the easiest way in may be lower. It lay 4.5 Å from the slab, and at -0.51 eV against the free molecule in rev-vdW-DF2. So no clear barrier over the gas was seen, but the potential may hide one further in. The layer moved by up to 0.3 Å in that relaxation, so a point further in may lie higher.", "rates": {"about": "By transition-state theory, at kT/h over the highest in free energy of the top and the two sides, with no tunnelling, diffusion or count of equivalent paths. Where two fragments meet, a constant is per site, and is to be multiplied by both coverages. The adsorbate's atoms vibrate harmonically on a rigid slab, with imaginary modes and those under 50 cm⁻¹ raised to that, which understates the entropy of what is loosely bound. They leave out the layer's own vibrations and the entropy of its arrangements. The products apart have no energy here, so no rise to them is counted.", "°C": [200, 300, 400], "forward": {"rev-vdW-DF2_zero_point_change_to_the_top_eV": 0.0, "rev-vdW-DF2_prefactor_over_the_top_at_300_°C_per_s": "2.5e+12", "log10_rate_constant_per_s": {"rev-vdW-DF2": [10.7, 11.0, 11.2], "r²SCAN+rVV10": [12.4, 12.4, 12.4], "optB88-vdW": [10.9, 11.2, 11.4], "RPBE": [13.0, 13.1, 13.1], "range": [2.3, 2.1, 1.9], "range_without_RPBE": [1.7, 1.4, 1.2]}}, "from_the_gas": {"about": "Of an ideal gas that is trapped at every collision, and then either leaves or takes this step, on 15 sites a nm². It assumes a free way to where the path begins, which may be a ready hole in the layer, so the real chance may be orders of magnitude lower.", "collisions_per_site_and_s_at_10_Pa": [3400.0, 3100.0, 2900.0], "log10_chance_per_collision_if_the_way_in_is_free": {"rev-vdW-DF2": [0.0, 0.0, 0.0], "r²SCAN+rVV10": [0.0, 0.0, 0.0], "optB88-vdW": [0.0, 0.0, 0.0], "RPBE": [-9.3, -8.3, -7.6], "range": [9.3, 8.3, 7.6], "range_without_RPBE": [0.0, 0.0, 0.0]}}}, "in_rev-vdW-DF2": {"apart": {"TiI4*": "Ti to 3 Al; I to 2 Al (×2); I to 1 Al; Ti to a spectator's H"}, "along_the_path": {"before": {"eV_against_the_top_on_the_structures_mesh": -0.1, "parting_Ti1–I4_Å": 2.82, "bonded": "Ti to 1 Al; I to 1 Al (×2); Ti to a spectator's H (×2)"}, "top": {"eV_against_the_top_on_the_structures_mesh": 0.0, "parting_Ti1–I4_Å": 3.42, "bonded": "Ti to 1 Al; I to 1 Al (×2); Ti to a spectator's H (×2)"}, "after": {"eV_against_the_top_on_the_structures_mesh": -0.27, "parting_Ti1–I4_Å": 5.04, "bonded": "Ti to 2 Al; I to 2 Al; Ti to a spectator's H (×2)"}}, "at_the_top": {"bonds_to_the_slab_Å": {"Ti1–Al(s)": [2.84], "I4–Al(s)": [2.67], "I5–Al(s)": [2.88]}, "own_bonds_Å": {"Ti1–I2": 2.61, "Ti1–I3": 2.6, "Ti1–I5": 2.72}, "bader_charge_e": -0.5, "bader_charges_e": {"Ti1": 1.56, "I2": -0.46, "I3": -0.46, "I4": -0.63, "I5": -0.51}, "work_function_eV": {"the_layer_alone": 4.11, "with_it": 4.84}, "moment_of_the_cell_μB": 0.25, "wavenumbers_cm-1": "39i 15 22 31 34 36 52 63 76 86 107 120 207 309 314", "to_the_nearest_spectators_Å": ["Ti1–H(l) 1.79", "Ti1–H(l) 1.82", "I5–H(l) 2.90"], "structure_Å": "Ti1 0.00 0.00 2.80; I2 0.39 2.16 4.21; I3 0.50 -2.41 3.66; I4 3.40 -0.04 2.38; I5 -2.72 0.00 2.83; Al(s) -0.12 0.45 -0.01; Al(s) 2.73 0.26 -0.19; Al(s) -2.84 0.25 -0.04; H(l) -0.55 -0.70 1.24; H(l) 0.64 1.06 1.46; H(l) -4.25 1.16 0.66"}}, "notes": ["Where a top lies below the reactants or the products, the barrier is only the rise to the higher of those.", "In RPBE the reactant lies above the free molecule at this structure, so barriers and rates from that state mean little there."], "doubts": ["Some of these results are doubtful; see the notes after them."], "notes_on_the_results": {"doubts": ["TiI4*, with the layer, moves an atom of the slab by about 1.64 Å, so it doesn't simply lie on the face as that was cut.", "In rev-vdW-DF2 1 of 6 starts of TiI4* didn't stay as they were. The lowest of those became TiI3* + I*, 0.12 eV below the given state, which may be short-lived.", "On PET-MAD 11 of 56 starts of TiI4* broke up, so it may split where it reaches the slab, as most of those starts put it in a ready hole in the layer. Its state is only the lowest that stayed whole.", "TiI4* on the clean face has a moment in r²SCAN+rVV10 that differs from rev-vdW-DF2's by over 2 μB, so that energy may include the slab's own magnetism.", "The clean face's top has a moment in r²SCAN+rVV10 that differs from rev-vdW-DF2's by over 2 μB, so that energy may include the slab's own magnetism."]}, "run_times": ["a search for a fragment's layers with the learned potential PET-MAD (117 atoms): 3,284 s on 16 vCPUs (AMD EPYC).", "anneals by molecular dynamics, and relaxations with a learned potential, and not DFT (108 atoms): 107 s on one shared H100.", "relaxations with a learned potential, and not DFT (108 atoms): 2 s on one shared H100.", "rev-vdW-DF2 relaxation of a slab in our DFT code, 5 runs (108 atoms): 65 to 111 s each on 16 vCPUs (AMD EPYC, Intel Xeon).", "rev-vdW-DF2 single point on a slab in our DFT code, with a search for lower electronic states, 3 runs (108 atoms): 61 to 296 s each on 16 vCPUs (AMD EPYC, Intel Xeon).", "a search for a fragment's poses with the learned potential PET-MAD (89 atoms): 531 s on 16 vCPUs (AMD EPYC).", "a search for a step's saddles with the learned potential PET-MAD, 2 runs (89 to 113 atoms): 489 to 1,711 s each on 16 vCPUs (Intel Xeon).", "a search for a fragment's poses among spectators with the learned potential PET-MAD (113 atoms): 1,133 s on 16 vCPUs (Intel Xeon).", "rev-vdW-DF2 search for a saddle and its ends in our DFT code, with the learned potential PET-MAD choosing the steps (113 atoms): 1,740 s on 16 vCPUs (Intel Xeon).", "r²SCAN+rVV10 single point on a slab in our DFT code, with a search for lower electronic states (108 atoms): 105 s on 16 vCPUs (AMD EPYC).", "optB88-vdW single point on a slab in our DFT code, with a search for lower electronic states (108 atoms): 50 s on 16 vCPUs (AMD EPYC).", "RPBE single point on a slab in our DFT code, with a search for lower electronic states (108 atoms): 63 s on 16 vCPUs (Intel Xeon).", "rev-vdW-DF2 single point on a slab in our DFT code, with a search for lower electronic states (113 atoms): 129 s on 32 vCPUs (AMD EPYC).", "r²SCAN+rVV10 single point on a slab in our DFT code, with a search for lower electronic states (113 atoms): 674 s on 32 vCPUs (AMD EPYC).", "optB88-vdW single point on a slab in our DFT code, with a search for lower electronic states (113 atoms): 238 s on 32 vCPUs (Intel Xeon).", "RPBE single point on a slab in our DFT code, with a search for lower electronic states (113 atoms): 265 s on 32 vCPUs (Intel Xeon).", "rev-vdW-DF2 force constants of an adsorbate by finite differences in our DFT code (113 atoms): 958 s on 16 vCPUs (Intel Xeon)."]}